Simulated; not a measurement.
{"formula": "BeSnSb2", "space_group": "I-42d", "property": "lattice thermal conductivity", "of": {"temperature_K": 300}, "method": {"name": "the phonons' Boltzmann equation with three-phonon, four-phonon and isotope scattering, and wave-like tunnelling between branches, on forces from r²SCAN+rVV10", "program": "The DFT code, phono3py 4.13 and FourPhonon 1.3, with our own scripts for the force constants", "known_error": "In our test of r²SCAN near 300 K on 44 crystals that are bonded in three dimensions, it lay typically 13% above single crystals' measured values and 50% above polycrystals', and one in ten was off by a factor of 2."}, "notes": ["The crystal is taken as perfectly ordered, and any mixing of its elements on one kind of site, as in a solid solution, would usually lower the conductivity, and greatly if their masses differ widely.", "The conductivity is a mean over directions, for the perfect lattice as it is at 0 K, whether or not that survives to this temperature.", "The force constants were fitted to the forces in 140 randomly displaced supercells, with Born charges found by perturbation theory with r²SCAN.", "The strongest bonds set the cubic forces' share, which says little of a loosely held atom.", "The carriers' medians are weighted by the heat that each mode carries, and that of the free path needn't be the product of the other two. These medians follow whichever modes still carry the heat, so more scattering can raise them.", "Branches are counted from the lowest at each wavevector.", "The phonons' mesh has 1,210 wavevectors, and a listed mode's share of the heat is that of all its equivalent wavevectors together. The modes nearest Γ also stand for the longer waves that the mesh misses, so their shares, and those of the lowest frequencies, depend on the mesh.", "The grains' walls are taken to scatter every phonon. The values by axis within one grain have the bulk crystal's tunnelling.", "Wavevectors q are in the reciprocal axes of the conventional cell.", "The values leave out spin–orbit coupling.", "The remaining notes are on the crystal's structure and ground state.", "With spin–orbit coupling a gap in r²SCAN+rVV10 is usually too narrow, so it needn't be nearer the real one than the gap without."], "caution": "The crystal's structure or ground state is in some doubt; see the notes after the results.", "structure": {"cell": {"a": 6.054, "c": 12.141}, "sites": [["Be", "4a", 0, 0, 0], ["Sn", "4b", 0, 0, 0.5], ["Sb", "8d", 0.1978, 0.25, 0.125]], "relaxed_in": "r²SCAN+rVV10", "starting_structure": "a calculated one, made by putting other elements into a structure from the Materials Project or the Crystallography Open Database and relaxing it with the learned potential PET-OMat"}, "values": {"conductivity_W_per_m_K": 20, "conductivity_by_axis_W_per_m_K": {"a": 21, "b": 21, "c": 18}, "isotopically_pure_conductivity_W_per_m_K": 21, "conductivity_in_100_nm_grains_W_per_m_K": 5.8, "conductivity_by_axis_within_one_100_nm_grain_W_per_m_K": {"a": 6.2, "b": 6.2, "c": 4.9}, "frequency_below_which_heat_is_carried_in_100_nm_grains_cm-1": {"50%": 59, "90%": 113}, "percent_of_heat_by_the_lowest_three_branches_in_100_nm_grains": 49, "lattice_thermal_diffusivity_mm2_per_s": 15, "isochoric_heat_capacity_MJ_per_m3_K": 1.34, "heat_carriers": {"median_free_path_nm": 660, "median_speed_km_per_s": 2.1, "median_lifetime_ps": 260, "percent_of_heat_capacity_that_carries_half_the_heat": 0.51}, "frequency_below_which_heat_is_carried_cm-1": {"50%": 30, "90%": 76}, "percent_of_heat_by_frequency_cm-1": {"0 to 20": 28, "20 to 40": 39, "40 to 60": 15, "60 to 80": 10, "80 to 100": 4, "100 to 120": 3, "over 120": 3}, "percent_of_heat_by_branch": {"1": 34, "2": 22, "3": 24, "4": 3, "5": 4, "6": 4, "7 to 24": 9}, "modes_that_carry_the_most_heat": [{"branch": 3, "at": "q = (1/11, 0, 0)", "equivalent_wavevectors": 4, "frequency_cm-1": 20, "speed_km_per_s": 3.9, "lifetime_ps": 950, "percent_of_heat": 7.9}, {"branch": 1, "at": "q = (1/11, 0, 1/5)", "equivalent_wavevectors": 8, "frequency_cm-1": 15, "speed_km_per_s": 2.0, "lifetime_ps": 1100, "percent_of_heat": 4.5}, {"branch": 1, "at": "q = (1/11, 1/11, 1/5)", "equivalent_wavevectors": 8, "frequency_cm-1": 20, "speed_km_per_s": 2.0, "lifetime_ps": 830, "percent_of_heat": 3.0}, {"branch": 3, "at": "q = (0, 0, 1/5)", "equivalent_wavevectors": 2, "frequency_cm-1": 21, "speed_km_per_s": 3.8, "lifetime_ps": 660, "percent_of_heat": 3.0}, {"branch": 2, "at": "q = (1/11, 0, 1/5)", "equivalent_wavevectors": 8, "frequency_cm-1": 20, "speed_km_per_s": 2.6, "lifetime_ps": 400, "percent_of_heat": 2.8}, {"branch": 3, "at": "q = (1/11, 1/11, 0)", "equivalent_wavevectors": 4, "frequency_cm-1": 30, "speed_km_per_s": 4.1, "lifetime_ps": 360, "percent_of_heat": 2.8}, {"branch": 3, "at": "q = (1/11, 0, 1/5)", "equivalent_wavevectors": 8, "frequency_cm-1": 31, "speed_km_per_s": 3.9, "lifetime_ps": 170, "percent_of_heat": 2.7}, {"branch": 1, "at": "q = (1/11, 1/11, 0)", "equivalent_wavevectors": 4, "frequency_cm-1": 14, "speed_km_per_s": 2.0, "lifetime_ps": 1400, "percent_of_heat": 2.6}], "heat_capacity_weighted_anharmonic_linewidth_percent_of_frequency": 0.45, "cubic_forces_at_classical_thermal_displacements_percent_of_harmonic": 17, "four_phonon_percent_of_heat_carrying_phonons_scattering": 8, "tunnelling_percent_of_conductivity": 0}, "ground_state": {"method": "r²SCAN+rVV10", "program": "dft", "energy_above_hull_meV_per_atom": 0, "magnetic_order": "none"}, "notes_on_the_results": {"notes": ["The conductivity would be 9% higher without four-phonon scattering, and 1% lower in the relaxation-time approximation.", "Our own correction for the longest sound waves, which phono3py's mesh samples poorly, gives 15% of the conductivity.", "By the fitted force constants, the lowest optical mode at Γ is 58 cm⁻¹, moving the atoms mostly perpendicular to c, with 58% of its kinetic energy on Sb and 41% on Sn; and the lowest mode of the waves that double the cell, at q = (1/2, 1/2, 0), is 46 cm⁻¹, with 58% of its kinetic energy on Sb and 42% on Sn.", "A separate calculation of its harmonic spectrum, by frozen waves, found no imaginary mode at its own wavevectors.", "The remaining notes are on the crystal's structure and ground state.", "In r²SCAN+rVV10, a gap as narrow as this crystal's is often half the real one, or less."]}, "run_times": {"this_property": ["Drawing of randomly displaced supercells: 1 s on 4 vCPUs (AMD EPYC).", "r²SCAN+rVV10 single point, 144 runs: from 11 s (32 atoms, 16 k-points) to 56 s (40 atoms, 60 k-points) on 16 vCPUs, summing to 52 min.", "r²SCAN DFPT permittivity and Born charges with their ground state (8 atoms, 200 k-points, further k-points of its own for the field's response): 6.0 min on 4 vCPUs (Intel Xeon Platinum 8375C).", "phono3py and FourPhonon, phonon Boltzmann transport with three-phonon scattering and randomly sampled four-phonon processes, after a fit of force constants to given forces (8 atoms, 1,210 three-phonon q-points): 2.9 min on 16 vCPUs (AMD EPYC).", "Together these used 15 vCPU-hours."]}}